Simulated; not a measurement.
{"formula": "SrY2Si3O10", "space_group": "P-1", "property": "point defect", "of": {"defect": "P on Si's site", "site": ["Si", "2i", 0.3791, 0.755, 0.6273]}, "method": {"name": "r²SCAN supercell at one k-point, searched from several starting structures in PBEsol, corrected for its size, and set against HSE06's band edges", "program": "VASP 6.6.1, with our DFT code for the band edges and the permittivity, and pydefect 0.10.1 for the correction"}, "notes": ["The remaining notes are on the crystal's structure and ground state.", "The gap in r²SCAN is typically 20 to 30% too narrow, by our tests."], "caution": "Some of these results are doubtful; see the notes after them.", "structure": {"cell": {"a": 6.763, "b": 6.901, "c": 9.281, "alpha": 72.31, "beta": 86.39, "gamma": 88.05}, "sites": [["Sr", "2i", 0.0977, 0.4057, 0.3179], ["Y", "2i", 0.3406, 0.237, 0.6903], ["Y", "2i", 0.3609, 0.7458, 0.9927], ["Si", "2i", 0.1651, 0.8583, 0.3319], ["Si", "2i", 0.1726, 0.2272, 0.0412], ["Si", "2i", 0.3791, 0.755, 0.6273], ["O", "2i", 0.0303, 0.2781, 0.618], ["O", "2i", 0.0329, 0.7088, 0.0371], ["O", "2i", 0.1153, 0.0855, 0.2195], ["O", "2i", 0.2397, 0.8859, 0.4883], ["O", "2i", 0.2698, 0.5445, 0.7169], ["O", "2i", 0.3184, 0.3994, 0.0656], ["O", "2i", 0.3226, 0.1029, 0.9546], ["O", "2i", 0.3308, 0.7427, 0.2506], ["O", "2i", 0.3862, 0.8945, 0.7404], ["O", "2i", 0.4116, 0.2929, 0.4482]], "relaxed_in": "r²SCAN", "starting_structure": "a measured one from the Crystallography Open Database"}, "values": {"host_band_gap_eV": 6.82, "stable_charges": [1, -1], "further_charges_may_be_stable": true, "transition_levels": [{"charges": "+1/-1", "above_valence_band_eV": 5.24, "below_conduction_band_eV": 1.58}], "formation_energy_with_fermi_level_at_valence_band_top_eV": {"+1": -3.39, "-1": 7.08}, "formation_energy_with_fermi_level_in_mid_gap_eV": 0.02, "growth_for_these_energies": {"favours_the_defect": "most", "chemical_potentials_from_elements_at_0_K_eV": {"P": -0.02, "Si": -1.44}, "in_equilibrium_with": ["solid Y₂Si₂O₇ from the Materials Project", "solid SrP₇ (structure by analogy)", "solid Sr₃(PO₄)₂ from the Materials Project", "solid YPO₄ from the Materials Project"]}}, "ground_state": {"method": "r²SCAN", "program": "our DFT code", "energy_above_hull_meV_per_atom": 0, "magnetic_order": "none"}, "notes_on_the_results": {"notes": ["Charges from +1 to −3 were calculated, in a supercell of 64 atoms whose images lie 9.5 Å apart. There, at one mean-value k-point, away from Γ, VASP relaxed 22 defect structures with PBEsol, and then, with r²SCAN, the best at each charge that the defect held. A relaxation stops, often at its first step in the second functional, once it is predicted to gain under 4 meV more in the first or 8 meV in the second, and that gain is counted. One that runs out of steps may have up to 50 meV left. The size correction (after Kumagai and Oba) uses a static permittivity of 8.7 to 11.2 by axis. Of three sites it is on the one that is lowest at a charge of +1, by 0.22 and 0.57 eV in PBEsol. Its other charges were started only there, and on another site its levels may differ.", "Aligned by the mean electrostatic potential, HSE06's valence-band top lies 0.81 eV below r²SCAN's, and its conduction-band bottom 0.26 eV above r²SCAN's, whose gap is 5.74 eV with the supercell's settings. Unless it is said below, a deep level stays put while those edges move, so its depth changes by that edge's shift.", "The level (+1/−1) takes more than one electron at once (negative U), and there the charge 0 lies 0.40 eV higher with its electron self-trapped (and its self-interaction taken out).", "At a charge of +1, it has 4 O at 1.52 to 1.58 Å, where Si had 4 O at 1.61 to 1.66 Å. At a charge of −1, it has 3 O at 1.59 to 1.62 Å, where Si had 4 O at 1.61 to 1.66 Å (of which 1 O is now 2.67 Å away), and lies 0.5 Å off the site, and one O atom has moved 1.1 Å off its site. At a charge of −3, it has 2 O at 1.65 to 1.72 Å, where Si had 4 O at 1.61 to 1.66 Å (of which 2 O are now 2.48 to 3.03 Å away), and lies 0.6 Å off the site, and one O atom has moved 1.5 Å away from the defect's site.", "The following capture's numbers are only for information, and aren't settled, since one of its two states is never stable. At a charge of 0 the defect can capture a hole from the valence-band top, which frees 5.64 eV. The atoms then move, by 4.1 amu^½ Å in mass-weighted distance, and give 3.55 eV to phonons, so the emission peaks at 2.09 eV. Of that relaxation, 0.47 eV is the correction for the cell's size, mostly for the ions' polarisation beyond it. The motion and its forces are only those within the cell. By the forces that set off that motion, the phonons' mean energy is 60 meV, and so the Huang–Rhys factor is 59. That makes the band 1.09 eV wide at half its height in the cold, and 1.20 eV at 300 K. The two states' parabolas cross 0.31 eV up, which is the classical barrier to capture without light. Any error in HSE06's gap passes into these energies. This capture is at the level (+1/0), 5.64 eV above the valence-band top and 1.18 eV below the conduction-band bottom. That isn't among the levels above, since the state at a charge of 0 misses being stable by 0.40 eV where it comes nearest. In that state the electron traps itself. 31% of its orbital is on one P, with 49% in all on two O nearby. The P's 4 bonds to O, of 1.52 to 1.58 Å, lengthen by between 0.05 and 0.16 Å. The P moves 0.28 Å relative to those neighbours.", "At a charge of −3 at least one starting structure didn't settle, or rearranged the whole cell, and is left out.", "At a charge of −3, but for the move of the conduction-band bottom to HSE06's, electrons are bound hardly more deeply than in the perfect crystal, if at all, and may lie on the host. So that charge isn't counted. Whether a charge more negative than −1 is stable isn't known, since that turns on an energy that this method can't give.", "These numbers aren't settled, and are only for information. With the Fermi level at the valence-band top, the formation energy came out at 13.71 eV at a charge of −2 and 19.79 eV at −3. Counted from the valence-band top, the runs put the level (−1/−3) at 6.35 eV.", "With the Fermi level at the valence-band top, the formation energy is 2.25 eV at a charge of 0. By these runs that charge is never stable.", "O₂ is taken as no richer than at 1000 K and 1 bar, and all else is at 0 K. With the Fermi level less than 3.39 eV above the valence-band top its energy is below zero, so it would form until it had pushed the Fermi level back.", "Only the nearest neighbours are listed, so longer bonds may be left out. HSE06 often makes so wide a gap too narrow, by a few tenths of an eV or, in the widest, by over 2 eV, so levels may lie further from one edge or both than is given, and one just inside the true gap may be missed. The edges' error also passes into the formation energies of charged states, and of those with a shallow or localised carrier."], "on_the_method": {"known_error": "Twenty donors' levels were 0.15 eV from measured ones on average, but the seven deeper than 0.1 eV were 0.4 off and the worst 1.4; formation energies were 0.5 eV off for Schottky and Frenkel pairs, nearly all in halides, and a like calculation of neutral oxygen vacancies was 0.8 eV off."}}, "run_times": {"this_property": ["Our DFT code, r²SCAN single point (32 atoms, 24 k-points): 6 s on 16 vCPUs (AMD EPYC).", "Our DFT code, HSE06 single point with band energies (32 atoms, 18 k-points, bands at 1 k-point): 2.8 min on 16 vCPUs (AMD EPYC).", "Our DFT code, r²SCAN single point with band energies (32 atoms, 54 k-points, bands at 4 k-points): 13 s on 16 vCPUs (Intel Xeon).", "Our DFT code, r²SCAN DFPT Γ-point phonons, permittivity and Born charges with their ground state (32 atoms, 24 k-points, further k-points of its own for the field's response): 86 s on 16 vCPUs (AMD EPYC).", "pydefect, finite-size charge corrections, 29 runs: 2 to 4 s each on 4 vCPUs, summing to 71 s.", "Its runs, timed or not, include those on the perfect crystal, and any on an element, but not those behind its hull of competing phases."]}}